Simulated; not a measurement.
{"formula": "LuTaO4", "space_group": "P2_1/c", "property": "elastic stiffness", "method": {"name": "r²SCAN, from the stresses under strains of about 1% with the atoms relaxed, at 0 K", "program": "dft", "known_error": "In our tests of r²SCAN on semiconductors and insulators without moments, the bulk modulus was typically 6% from the measured one (167 crystals), and the shear modulus 4%, mostly too high (57)."}, "notes": ["The constants are the independent ones, in Voigt's notation, with x along a and y in the plane of a and b.", "The values leave out spin–orbit coupling.", "The remaining notes are on the crystal's structure and ground state.", "In a wide-gap oxide of Ti, V, Nb, Ta, Mo or W, the gap in r²SCAN is typically 0 to 15% below the measured edge of absorption, by our tests.", "With spin–orbit coupling a gap in r²SCAN is usually too narrow, so it needn't be nearer the real one than the gap without."], "values": {"bulk_modulus_GPa": null, "shear_modulus_GPa": null, "young_modulus_GPa": null, "poisson_ratio": null, "elastically_stable": false, "elastic_constants_GPa": {"C11": 215, "C12": 79.3, "C13": 70.3, "C22": 302, "C23": 87.5, "C33": 282, "C44": 89.9, "C55": 74.6, "C66": -5.0, "C15": 33.1, "C25": 35.5, "C35": 9.1, "C46": 2.2}, "density_g_per_cm3": 9.6}, "measured": ["Measured on LuTaO4 (phase not stated): density 9.75 g/cm³."], "structure": {"cell": {"a": 7.481, "b": 5.239, "c": 7.486, "beta": 98.03}, "sites": [["Lu", "4e", 0.1474, 0.2227, 0.383], ["Ta", "4e", 0.3355, 0.731, 0.1816], ["O", "4e", 0.1066, 0.5199, 0.1744], ["O", "4e", 0.18, 0.0129, 0.1135], ["O", "4e", 0.3293, 0.619, 0.9339], ["O", "4e", 0.4306, 0.0991, 0.8107]], "relaxed_in": "r²SCAN", "starting_structure": "a guess, made by putting other elements into another crystal's structure, and relaxing or resizing it with learned potentials"}, "ground_state": {"method": "r²SCAN", "program": "dft", "energy_above_hull_meV_per_atom": 20, "magnetic_order": "none"}, "notes_on_the_results": {"notes": ["The crystal is mechanically unstable, and has no moduli: the strain ε₆ lowers its energy.", "The remaining notes are on the crystal's structure and ground state.", "The crystal lies 20 meV per atom above another structure of this formula, one from the Materials Project in space group P2/c."]}, "run_times": {"this_property": ["r²SCAN relaxation in a fixed cell for the elastic constants, 9 runs (24 atoms, 72 k-points): from 13 s (3 steps) to 85 s (6 steps) on 16 vCPUs, summing to 5.1 min."]}}